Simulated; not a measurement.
{"material": "amorphous Ti₁O₁.₄₅N₀.₃₆ on GaAs", "family": "amorphous insulators on silicon, germanium and other cubic channels", "design": {"channel": "GaAs", "host": "Ti", "guest": null, "share": 0.3, "nitrogen": 0.2}, "what": "band alignment of amorphous Ti₁O₁.₄₅N₀.₃₆ and GaAs(001), as the mean of 10 stacks", "method": "A stack is periodic, with two abrupt interfaces on GaAs(001), and has no native oxide, interlayer or hydrogen. No fixed charge is added. Both of the channel's faces end in Ga. The insulator has just enough extra anions to take the electrons of the faces' cut bonds. The insulator was melted and quenched between the faces by the learned potential PET-MAD, with every mass set to 25 u, under restraints that keep the channel whole, its back bonds free of anions, the anions apart and the film unpolarised. Then r²SCAN relaxed it for up to about eight steps at one k-point, with the channel's inner planes held, and lined up the two sides by the potentials at their atoms. The insulator's edges are medians over 6 cells of the glass alone, which PET-MAD quenched and r²SCAN relaxed. They are from PBE0 with 1/ε∞ of exact exchange, in one snapshot of PET-MAD's zero-point and 300 K vibrations. The channel's edges are HSE06's at r²SCAN's lattice, with the valence edge raised as spin–orbit coupling raises r²SCAN's. The code is our DFT code, but for the channel's lattice and spin–orbit shift and the glass's ε∞, which are VASP's. VASP is version 6.6.1, in our patched build r9 for the channel, and our patched build r10 for the permittivity. Stacks and cells of the glass are tested by their structures, with limits of our own, and those that fail are left out of the means. A stack fails if no chain of bonds leads through its insulator, if it holds a molecule of N₂, or if it partly crystallised. A cell of the glass fails for either of the last two reasons, and also counts as partly crystallised if neighbouring cations' bond-order vectors q₆ overlap by over 0.5 on average. One with a bond between two anions is also run in r²SCAN on 2×2×2 k-points, and fails unless it has a gap of at least 0.5 eV there. Any that fail several tests are counted under only one. The method's own check against measurements was made without these tests. In 3 of the 6 cells of the glass that count, the conduction edge passes over a different number of empty levels in the snapshot than at rest, so its shift with the vibrations is partly a change of level. PET-MAD gives forces in two ways, as the gradient of its energy and by a quicker direct prediction, which needn't agree with it. The glass alone was quenched with the gradient. The stacks, and the glasses in the method's own check against measurements, were quenched with the direct forces. On average, the middles of the stacks' films are 95% as dense as the glass. The optical permittivity is from r²SCAN in VASP.", "check_against_measurements": {"summary": "This method failed its check, against internal photoemission from one group on 12 channels and photoemission from seven groups on silicon. Between channels, a change in the insulator's conduction edge over the channel's valence edge was 0.68 eV off (root mean square), where 0.5 was allowed and predicting no change gives 0.70. A change of insulator was 0.69 eV off for electrons, against 0.64, and 0.87 for holes, against 0.92. Without silica, both were about twice as far off as predicting no change. Against internal photoemission, the conduction edges of insulators other than silica lay 0.5 eV too low on silicon, on average, and 0.5 eV too high on germanium. Barriers for holes were 0.7 eV too high on average, and Al₂O₃'s and HfO₂'s on silicon 0.9 to 2.3 eV too high. Nine of the alloy channels weren't compared, SiGe among them. The channel's gap, which the barrier for electrons subtracts, is unchecked, as are the density, the permittivity and the bonds.", "properties": {}}, "caveats": ["The potential feels no long-range field, and it sets where the ions near the interface end up, and so the interface's dipole. Melting eight pairs again in r²SCAN moved their mean barriers by up to 0.7 eV, and the standard errors leave that out.", "A stack has a gap if r²SCAN gives it over 0.3 eV at its one k-point. The others are averaged in, and the mean is unsound if they are the majority.", "By our own rule, a cell is partly crystallised if its cations' strongest Bragg peak is over half a perfect crystal's. Glassy ones have 0.15 to 0.4 of it, and some lie between.", "The hybrid's gaps of these glasses can miss those of real films by about 2 eV either way. Silica's is 9.9 eV against a measured 8.9 (Afanas'ev and Stesmans, 2000)."], "percent_of_stacks_with_a_gap": 100.0, "channel_gap_ev": 1.231, "values": {"electron_barrier_ev": 0.446, "hole_barrier_ev": 1.904, "insulator_gap_ev": 3.581, "density_g_cm3": 3.529, "optical_permittivity": 5.671}, "standard_errors_of_sampling": {"electron_barrier_ev": 0.072, "hole_barrier_ev": 0.111, "insulator_gap_ev": 0.071, "density_g_cm3": 0.031, "optical_permittivity": 0.064}, "standard_deviation_between_stacks_ev": 0.196, "with_the_glass_edges_from": {"r2scan": {"electron_barrier_ev": -0.093, "hole_barrier_ev": 1.422}, "hse06": {"electron_barrier_ev": 0.397, "hole_barrier_ev": 1.882}, "dielectric_dependent_pbe0_at_rest": {"electron_barrier_ev": 0.484, "hole_barrier_ev": 1.934}}, "tests_of_the_structures": {"stacks": {"calculated": 10, "passed": 10}, "cells_of_the_glass": {"calculated": 6, "passed": 6}}, "definitions": "The barrier for holes is the channel's valence edge less the insulator's, and that for electrons is the insulator's conduction edge less the channel's. By our own rule, the glass's valence edge passes over one filled level for every 20 anions, which in oxides usually puts it 0.2 to 0.7 eV under the highest, and with nitrogen can put it further. Its conduction edge passes over up to as many empty levels that are spread over fewer than ten atoms.", "run_times": ["r²SCAN and HSE06 on the channel's crystal in our DFT code (8 atoms): 46 s on 16 vCPUs (Intel Xeon).", "melt and quench of the insulator on the channel with PET-MAD, 10 runs (234 atoms): 559 to 3,916 s each on 16 vCPUs (AMD EPYC, Intel Xeon).", "r²SCAN relaxation of the stack in our DFT code, 10 runs (234 atoms): 244 to 543 s each on 16 vCPUs (AMD EPYC).", "melt, quench and vibrations of the glass with PET-MAD, on its energy's gradient, 6 runs (107 atoms): 2,155 to 3,339 s each on 4 vCPUs (AMD EPYC, Intel Xeon).", "r²SCAN relaxation of the glass in our DFT code, 6 runs (107 atoms): 176 to 601 s each on 16 vCPUs (AMD EPYC, Intel Xeon).", "levels of the glass in our DFT code, once with HSE06 and twice with dielectric-dependent PBE0, 6 runs (107 atoms): 279 to 495 s each on 16 vCPUs (AMD EPYC, Intel Xeon)."]}